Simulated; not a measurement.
{"material": "NiAl(110) on Si-ended CoSi(111) (FeSi structure)", "family": "metal films on silicides and a germanide", "design": {"metal": "NiAl(110)", "substrate": "CoSi(111):Si"}, "interface": "NiAl(110) on Si-ended CoSi(111) (FeSi structure)", "metal_structure": "caesium chloride", "model": "A clean film on a clean face, at 0 K. It is strained to a common cell with at least six of its atoms to a layer, and never to a smaller one or a multiple of that, even where the two lattices match, so it usually meets the face at many different sites. The work of adhesion is the work to part them, or twice the metal's surface energy if that is less. The contact angle follows from it by the Young–Dupré equation.", "method": "r²SCAN+rVV10 with PAW at 450 eV, in the DFT code. The learned potential PET-MAD searched for the face's reconstruction and the film's placing, and DFT relaxed the lowest that it found, with the ceramic's lower half held and the film's outer layers rigid. There is no dipole correction. Each material's crystal and surface energy, and an insulator's band edges, were calculated once beforehand, and aren't among this design's timed runs.", "check_against_measurements": {"summary": "No measurement of wetting was found for these crystals, so the values are unchecked. On insulating oxides and halides, the same method's changes were 0.73 J/m² off, against 0.84 for predicting none.", "properties": {}}, "warnings": ["This face's ending names its highest atoms, or an ionic crystal's highest cation, which needn't make up its whole outer plane.", "The film is perfectly ordered, and none of its elements is let gather at a face. Its contact angle is only formal."], "work_of_adhesion_J_per_m2": 3.41, "work_to_part_J_per_m2": 3.41, "work_to_part_before_sides_relax_J_per_m2": 4.35, "work_to_part_by_PET_MAD_J_per_m2": 2.83, "given_back_as_sides_relax_J_per_m2": {"film": 0.72, "ceramic": 0.22}, "contact_angle_degrees": 45, "metal_surface_energy_J_per_m2": 2.0, "ceramic_surface_energy_mean_of_both_faces_J_per_m2": 2.83, "first_layer_above_highest_ceramic_atom_angstrom": 1.28, "first_layer_to_nearest_ceramic_atom": {"Al–Co": {"least_angstrom": 2.34, "mean_angstrom": 2.49, "film_atoms": 11, "film_atoms_near_the_least": 9, "near_means_within_angstrom": 0.35}, "Al–Si": {"least_angstrom": 2.38, "mean_angstrom": 2.7, "film_atoms": 11, "film_atoms_near_the_least": 8, "near_means_within_angstrom": 0.35}, "Ni–Co": {"least_angstrom": 2.46, "mean_angstrom": 2.58, "film_atoms": 11, "film_atoms_near_the_least": 11, "near_means_within_angstrom": 0.35}, "Ni–Si": {"least_angstrom": 2.12, "mean_angstrom": 2.49, "film_atoms": 11, "film_atoms_near_the_least": 8, "near_means_within_angstrom": 0.35}}, "in_the_top_angstrom_of_a_cell_of_the_bare_face": "1 Si and 3 Co", "area_angstrom2": 132.7, "film_principal_strains": [0.0554, -0.0103], "angle_as_laid_between_film_shortest_in_plane_bond_and_face_shortest_repeat_degrees": 10.9, "k_mesh": [3, 3, 1], "crystals": ["CoSi is indexed in P213, with a = 4.376 Å, as DFT relaxed it. It started from the Crystallography Open Database's entry 1010036, which PET-MAD relaxed first.", "NiAl is indexed in Pm-3m, with a = 2.857 Å, as DFT relaxed it. It started from the Crystallography Open Database's entry 9008802, which PET-MAD relaxed first."], "structure_relaxed_by_PET_MAD": {"cell_angstrom": [[12.376, 0.0, 0.0], [6.188, 10.718, 0.0], [0.0, 0.0, 28.037]], "elements": ["Co", "Co", "Co", "Co", "Si", "Si", "Si", "Si", "Si", "Si", "Si", "Si", "Si", "Si", "Si", "Si", "Co", "Co", "Co", "Co", "Co", "Co", "Co", "Co", "Co", "Co", "Co", "Co", "Si", "Si", "Si", "Si", "Co", "Co", "Co", "Co", "Si", "Si", "Si", "Si", "Si", "Si", "Si", "Si", "Si", "Si", "Si", "Si", "Co", "Co", "Co", "Co", "Co", "Co", "Co", "Co", "Co", "Co", "Co", "Co", "Si", "Si", "Si", "Si", "Co", "Co", "Co", "Co", "Si", "Si", "Si", "Si", "Si", "Si", "Si", "Si", "Si", "Si", "Si", "Si", "Co", "Co", "Co", "Co", "Co", "Co", "Co", "Co", "Co", "Co", "Co", "Co", "Si", "Si", "Si", "Si", "Co", "Co", "Co", "Co", "Si", "Si", "Si", "Si", "Si", "Si", "Si", "Si", "Si", "Si", "Si", "Si", "Co", "Co", "Co", "Co", "Co", "Co", "Co", "Co", "Co", "Co", "Co", "Co", "Si", "Si", "Si", "Si", "Al", "Al", "Al", "Al", "Al", "Al", "Al", "Al", "Al", "Al", "Al", "Ni", "Ni", "Ni", "Ni", "Ni", "Ni", "Ni", "Ni", "Ni", "Ni", "Ni", "Al", "Al", "Al", "Al", "Al", "Al", "Al", "Al", "Al", "Al", "Al", "Ni", "Ni", "Ni", "Ni", "Ni", "Ni", "Ni", "Ni", "Ni", "Ni", "Ni", "Al", "Al", "Al", "Al", "Al", "Al", "Al", "Al", "Al", "Al", "Al", "Ni", "Ni", "Ni", "Ni", "Ni", "Ni", "Ni", "Ni", "Ni", "Ni", "Ni", "Al", "Al", "Al", "Al", "Al", "Al", "Al", "Al", "Al", "Al", "Al", "Ni", "Ni", "Ni", "Ni", "Ni", "Ni", "Ni", "Ni", "Ni", "Ni", "Ni"], "positions_angstrom": [[6.187, 3.572, 5.5], [9.281, 8.931, 5.5], [12.375, 3.572, 5.5], [15.469, 8.931, 5.5], [3.705, 0.265, 5.999], [6.799, 5.624, 5.999], [9.893, 0.265, 5.999], [12.987, 5.624, 5.999], [4.104, 3.075, 5.998], [7.198, 8.434, 5.998], [10.292, 3.075, 5.998], [13.386, 8.434, 5.998], [1.471, 2.016, 5.998], [4.565, 7.375, 5.998], [7.659, 2.016, 5.998], [10.753, 7.375, 5.998], [5.493, 1.392, 6.777], [8.587, 6.751, 6.777], [11.681, 1.392, 6.777], [14.775, 6.751, 6.777], [8.422, 4.06, 6.777], [11.516, 9.419, 6.777], [14.61, 4.06, 6.777], [17.704, 9.419, 6.777], [4.648, 5.263, 6.778], [7.742, 10.622, 6.778], [10.836, 5.263, 6.778], [13.93, 10.622, 6.778], [6.188, 3.572, 7.635], [9.282, 8.931, 7.635], [12.376, 3.572, 7.635], [15.47, 8.931, 7.635], [3.094, 1.786, 7.872], [6.188, 7.145, 7.872], [9.282, 1.786, 7.872], [12.376, 7.145, 7.872], [3.674, 3.917, 8.521], [6.769, 9.276, 8.521], [9.863, 3.917, 8.521], [12.957, 9.276, 8.521], [0.957, 1.223, 8.521], [4.052, 6.582, 8.521], [7.146, 1.223, 8.521], [10.24, 6.582, 8.521], [4.649, 0.217, 8.521], [7.743, 5.576, 8.521], [10.837, 0.217, 8.521], [13.931, 5.576, 8.521], [5.541, 4.988, 9.318], [8.635, 10.347, 9.318], [11.729, 4.988, 9.318], [14.823, 10.347, 9.318], [5.286, 2.304, 9.318], [8.38, 7.663, 9.318], [11.474, 2.304, 9.318], [14.568, 7.663, 9.318], [7.737, 3.426, 9.318], [10.831, 8.785, 9.318], [13.925, 3.426, 9.318], [17.019, 8.785, 9.318], [3.094, 1.786, 10.128], [6.188, 7.146, 10.128], [9.282, 1.786, 10.128], [12.376, 7.146, 10.128], [0.0, 0.0, 10.363], [3.094, 5.359, 10.363], [6.188, 0.0, 10.363], [9.282, 5.359, 10.363], [6.776, 2.111, 11.083], [9.856, 7.474, 11.065], [12.958, 2.1, 11.075], [16.061, 7.467, 11.069], [7.166, 4.803, 11.086], [10.254, 10.177, 11.073], [13.352, 4.803, 11.071], [16.447, 10.167, 11.07], [4.64, 3.794, 11.078], [7.714, 9.164, 11.072], [10.812, 3.797, 11.069], [13.92, 9.157, 11.071], [2.436, 3.169, 11.821], [5.529, 8.559, 11.854], [8.624, 3.194, 11.865], [11.719, 8.551, 11.82], [2.198, 0.52, 11.855], [5.313, 5.869, 11.839], [8.401, 0.516, 11.835], [11.478, 5.875, 11.83], [4.65, 1.645, 11.831], [7.72, 7.018, 11.855], [10.819, 1.647, 11.862], [13.93, 7.007, 11.807], [-0.023, 0.023, 12.718], [3.118, 5.325, 12.629], [6.224, -0.025, 12.641], [9.257, 5.394, 12.678], [6.193, 3.562, 12.864], [9.268, 8.946, 12.814], [12.375, 3.563, 12.81], [15.477, 8.923, 12.837], [3.682, 0.326, 13.663], [6.752, 5.695, 13.693], [9.895, 0.307, 13.603], [12.964, 5.693, 13.615], [4.071, 2.984, 13.645], [7.144, 8.432, 13.626], [10.233, 3.064, 13.615], [13.374, 8.316, 13.632], [1.54, 2.009, 13.704], [4.629, 7.36, 13.633], [7.716, 2.028, 13.719], [10.807, 7.374, 13.585], [5.54, 1.369, 14.297], [8.569, 6.847, 14.376], [11.661, 1.463, 14.466], [14.824, 6.697, 14.274], [8.314, 4.118, 14.358], [11.565, 9.381, 14.31], [14.598, 4.046, 14.268], [17.641, 9.394, 14.409], [4.66, 5.222, 14.313], [7.765, 10.606, 14.365], [10.854, 5.288, 14.335], [14.003, 10.589, 14.335], [5.986, 3.497, 15.151], [9.421, 8.956, 15.024], [12.436, 3.701, 15.02], [15.336, 8.778, 15.083], [21.718, 5.539, 16.342], [23.838, 7.401, 16.345], [16.502, 6.482, 16.355], [13.253, 9.522, 16.354], [18.906, 8.247, 16.321], [15.885, 11.342, 16.279], [20.864, 10.471, 16.681], [18.18, 12.981, 16.854], [23.083, 12.306, 16.469], [14.282, 4.78, 16.486], [20.292, 3.377, 16.593], [10.177, 3.216, 15.879], [11.775, 4.999, 16.748], [16.648, 4.049, 16.55], [14.053, 7.238, 16.632], [19.127, 5.571, 16.164], [16.576, 8.889, 16.802], [21.304, 7.868, 16.828], [18.466, 10.682, 16.558], [23.262, 9.85, 16.661], [20.45, 12.884, 16.185], [25.594, 11.91, 16.444], [10.486, 3.94, 18.472], [12.898, 6.028, 18.543], [17.92, 4.972, 18.435], [15.152, 7.924, 18.57], [20.088, 6.826, 18.512], [17.424, 9.875, 18.642], [22.429, 8.864, 18.627], [19.62, 11.782, 18.581], [24.639, 10.864, 18.514], [15.599, 3.028, 18.461], [26.872, 12.674, 18.598], [20.394, 4.48, 18.631], [22.691, 6.405, 18.511], [15.424, 5.495, 18.522], [12.602, 8.444, 18.48], [17.65, 7.386, 18.517], [14.833, 10.326, 18.446], [19.838, 9.291, 18.532], [16.939, 12.202, 18.6], [22.148, 11.322, 18.553], [13.146, 3.56, 18.537], [24.404, 13.292, 18.425], [21.567, 5.449, 20.516], [23.817, 7.398, 20.516], [16.504, 6.424, 20.516], [13.691, 9.347, 20.516], [18.754, 8.372, 20.516], [15.942, 11.296, 20.516], [21.004, 10.321, 20.516], [18.192, 13.244, 20.516], [23.255, 12.27, 20.516], [14.254, 4.475, 20.516], [19.317, 3.5, 20.516], [9.472, 3.013, 20.516], [11.722, 4.962, 20.516], [16.785, 3.988, 20.516], [13.973, 6.911, 20.516], [19.036, 5.936, 20.516], [16.223, 8.86, 20.516], [21.286, 7.885, 20.516], [18.473, 10.808, 20.516], [23.536, 9.834, 20.516], [20.723, 12.757, 20.516], [25.786, 11.783, 20.516], [10.597, 3.988, 22.537], [12.848, 5.936, 22.537], [17.91, 4.962, 22.537], [15.098, 7.885, 22.537], [20.161, 6.911, 22.537], [17.348, 9.834, 22.537], [22.411, 8.86, 22.537], [19.598, 11.783, 22.537], [24.661, 10.808, 22.537], [15.66, 3.013, 22.537], [26.911, 12.757, 22.537], [20.442, 4.475, 22.537], [22.692, 6.424, 22.537], [15.379, 5.449, 22.537], [12.566, 8.372, 22.537], [17.629, 7.398, 22.537], [14.816, 10.321, 22.537], [19.879, 9.347, 22.537], [17.067, 12.27, 22.537], [22.13, 11.296, 22.537], [13.129, 3.5, 22.537], [24.38, 13.244, 22.537]]}, "structure_relaxed_by_DFT": {"cell_angstrom": [[12.376, 0.0, 0.0], [6.188, 10.718, 0.0], [0.0, 0.0, 28.037]], "elements": ["Co", "Co", "Co", "Co", "Si", "Si", "Si", "Si", "Si", "Si", "Si", "Si", "Si", "Si", "Si", "Si", "Co", "Co", "Co", "Co", "Co", "Co", "Co", "Co", "Co", "Co", "Co", "Co", "Si", "Si", "Si", "Si", "Co", "Co", "Co", "Co", "Si", "Si", "Si", "Si", "Si", "Si", "Si", "Si", "Si", "Si", "Si", "Si", "Co", "Co", "Co", "Co", "Co", "Co", "Co", "Co", "Co", "Co", "Co", "Co", "Si", "Si", "Si", "Si", "Co", "Co", "Co", "Co", "Si", "Si", "Si", "Si", "Si", "Si", "Si", "Si", "Si", "Si", "Si", "Si", "Co", "Co", "Co", "Co", "Co", "Co", "Co", "Co", "Co", "Co", "Co", "Co", "Si", "Si", "Si", "Si", "Co", "Co", "Co", "Co", "Si", "Si", "Si", "Si", "Si", "Si", "Si", "Si", "Si", "Si", "Si", "Si", "Co", "Co", "Co", "Co", "Co", "Co", "Co", "Co", "Co", "Co", "Co", "Co", "Si", "Si", "Si", "Si", "Al", "Al", "Al", "Al", "Al", "Al", "Al", "Al", "Al", "Al", "Al", "Ni", "Ni", "Ni", "Ni", "Ni", "Ni", "Ni", "Ni", "Ni", "Ni", "Ni", "Al", "Al", "Al", "Al", "Al", "Al", "Al", "Al", "Al", "Al", "Al", "Ni", "Ni", "Ni", "Ni", "Ni", "Ni", "Ni", "Ni", "Ni", "Ni", "Ni", "Al", "Al", "Al", "Al", "Al", "Al", "Al", "Al", "Al", "Al", "Al", "Ni", "Ni", "Ni", "Ni", "Ni", "Ni", "Ni", "Ni", "Ni", "Ni", "Ni", "Al", "Al", "Al", "Al", "Al", "Al", "Al", "Al", "Al", "Al", "Al", "Ni", "Ni", "Ni", "Ni", "Ni", "Ni", "Ni", "Ni", "Ni", "Ni", "Ni"], "positions_angstrom": [[6.187, 3.572, 5.5], [9.281, 8.931, 5.5], [12.375, 3.572, 5.5], [15.469, 8.931, 5.5], [3.705, 0.265, 5.999], [6.799, 5.624, 5.999], [9.893, 0.265, 5.999], [12.987, 5.624, 5.999], [4.104, 3.075, 5.998], [7.198, 8.434, 5.998], [10.292, 3.075, 5.998], [13.386, 8.434, 5.998], [1.471, 2.016, 5.998], [4.565, 7.375, 5.998], [7.659, 2.016, 5.998], [10.753, 7.375, 5.998], [5.493, 1.392, 6.777], [8.587, 6.751, 6.777], [11.681, 1.392, 6.777], [14.775, 6.751, 6.777], [8.422, 4.06, 6.777], [11.516, 9.419, 6.777], [14.61, 4.06, 6.777], [17.704, 9.419, 6.777], [4.648, 5.263, 6.778], [7.742, 10.622, 6.778], [10.836, 5.263, 6.778], [13.93, 10.622, 6.778], [6.188, 3.572, 7.635], [9.282, 8.931, 7.635], [12.376, 3.572, 7.635], [15.47, 8.931, 7.635], [3.094, 1.786, 7.872], [6.188, 7.145, 7.872], [9.282, 1.786, 7.872], [12.376, 7.145, 7.872], [3.674, 3.917, 8.521], [6.769, 9.276, 8.521], [9.863, 3.917, 8.521], [12.957, 9.276, 8.521], [0.957, 1.223, 8.521], [4.052, 6.582, 8.521], [7.146, 1.223, 8.521], [10.24, 6.582, 8.521], [4.649, 0.217, 8.521], [7.743, 5.576, 8.521], [10.837, 0.217, 8.521], [13.931, 5.576, 8.521], [5.541, 4.988, 9.318], [8.635, 10.347, 9.318], [11.729, 4.988, 9.318], [14.823, 10.347, 9.318], [5.286, 2.304, 9.318], [8.38, 7.663, 9.318], [11.474, 2.304, 9.318], [14.568, 7.663, 9.318], [7.737, 3.426, 9.318], [10.831, 8.785, 9.318], [13.925, 3.426, 9.318], [17.019, 8.785, 9.318], [3.094, 1.786, 10.128], [6.188, 7.146, 10.128], [9.282, 1.786, 10.128], [12.376, 7.146, 10.128], [0.0, 0.0, 10.363], [3.094, 5.359, 10.363], [6.188, 0.0, 10.363], [9.282, 5.359, 10.363], [6.78, 2.105, 11.083], [9.857, 7.472, 11.064], [12.957, 2.097, 11.07], [16.066, 7.463, 11.064], [7.168, 4.808, 11.084], [10.256, 10.178, 11.067], [13.352, 4.808, 11.063], [16.449, 10.174, 11.063], [4.637, 3.792, 11.073], [7.706, 9.163, 11.063], [10.805, 3.798, 11.062], [13.916, 9.157, 11.067], [2.443, 3.171, 11.821], [5.531, 8.565, 11.856], [8.628, 3.198, 11.87], [11.726, 8.555, 11.83], [2.195, 0.519, 11.861], [5.307, 5.871, 11.847], [8.399, 0.518, 11.837], [11.47, 5.88, 11.837], [4.652, 1.638, 11.839], [7.718, 7.014, 11.859], [10.82, 1.645, 11.868], [13.934, 6.998, 11.819], [-0.024, 0.02, 12.707], [3.118, 5.333, 12.627], [6.223, -0.031, 12.639], [9.256, 5.399, 12.679], [6.188, 3.563, 12.861], [9.256, 8.944, 12.8], [12.379, 3.564, 12.794], [15.476, 8.927, 12.822], [3.676, 0.307, 13.657], [6.756, 5.676, 13.686], [9.902, 0.299, 13.595], [12.974, 5.674, 13.601], [4.079, 2.993, 13.631], [7.143, 8.441, 13.615], [10.251, 3.09, 13.591], [13.385, 8.325, 13.629], [1.512, 2.009, 13.672], [4.61, 7.37, 13.629], [7.692, 2.037, 13.717], [10.794, 7.38, 13.586], [5.519, 1.352, 14.303], [8.554, 6.852, 14.385], [11.657, 1.456, 14.463], [14.814, 6.689, 14.306], [8.318, 4.117, 14.351], [11.58, 9.369, 14.331], [14.608, 4.04, 14.261], [17.645, 9.394, 14.404], [4.66, 5.238, 14.322], [7.748, 10.614, 14.379], [10.856, 5.307, 14.35], [14.008, 10.603, 14.335], [5.978, 3.477, 15.159], [9.41, 8.967, 15.004], [12.443, 3.699, 15.012], [15.335, 8.796, 15.065], [21.715, 5.549, 16.332], [23.842, 7.402, 16.267], [16.515, 6.489, 16.35], [13.254, 9.53, 16.326], [18.943, 8.219, 16.261], [15.872, 11.355, 16.238], [20.877, 10.486, 16.669], [18.16, 12.964, 16.833], [23.034, 12.326, 16.443], [14.278, 4.807, 16.452], [20.323, 3.361, 16.56], [10.186, 3.232, 15.843], [11.771, 4.998, 16.724], [16.628, 4.061, 16.512], [14.07, 7.28, 16.613], [19.119, 5.533, 16.145], [16.619, 8.881, 16.752], [21.329, 7.884, 16.813], [18.482, 10.672, 16.492], [23.276, 9.882, 16.641], [20.401, 12.884, 16.111], [25.539, 11.926, 16.375], [10.482, 3.935, 18.43], [12.9, 6.042, 18.491], [17.918, 4.971, 18.385], [15.171, 7.934, 18.534], [20.094, 6.824, 18.465], [17.43, 9.884, 18.59], [22.438, 8.87, 18.59], [19.622, 11.787, 18.543], [24.645, 10.879, 18.475], [15.583, 3.029, 18.413], [26.861, 12.665, 18.554], [20.385, 4.481, 18.589], [22.71, 6.416, 18.481], [15.42, 5.502, 18.488], [12.606, 8.455, 18.438], [17.663, 7.392, 18.479], [14.85, 10.32, 18.399], [19.839, 9.281, 18.492], [16.919, 12.196, 18.567], [22.165, 11.32, 18.533], [13.127, 3.575, 18.496], [24.385, 13.299, 18.376], [21.571, 5.45, 20.465], [23.821, 7.399, 20.465], [16.508, 6.424, 20.465], [13.695, 9.348, 20.465], [18.758, 8.373, 20.465], [15.945, 11.296, 20.465], [21.008, 10.322, 20.465], [18.195, 13.245, 20.465], [23.258, 12.271, 20.465], [14.258, 4.476, 20.465], [19.32, 3.501, 20.465], [9.476, 3.014, 20.465], [11.726, 4.963, 20.465], [16.789, 3.988, 20.465], [13.976, 6.912, 20.465], [19.039, 5.937, 20.465], [16.227, 8.86, 20.465], [21.29, 7.886, 20.465], [18.477, 10.809, 20.465], [23.54, 9.835, 20.465], [20.727, 12.758, 20.465], [25.79, 11.784, 20.465], [10.601, 3.988, 22.486], [12.851, 5.937, 22.486], [17.914, 4.963, 22.486], [15.101, 7.886, 22.486], [20.164, 6.912, 22.486], [17.352, 9.835, 22.486], [22.415, 8.86, 22.486], [19.602, 11.784, 22.486], [24.665, 10.809, 22.486], [15.664, 3.014, 22.486], [26.915, 12.758, 22.486], [20.446, 4.476, 22.486], [22.696, 6.424, 22.486], [15.383, 5.45, 22.486], [12.57, 8.373, 22.486], [17.633, 7.399, 22.486], [14.82, 10.322, 22.486], [19.883, 9.348, 22.486], [17.07, 12.271, 22.486], [22.133, 11.296, 22.486], [13.132, 3.501, 22.486], [24.384, 13.245, 22.486]]}, "run_times": ["search of a film's placings with PET-MAD (216 atoms): 234 s on 16 vCPUs (Intel Xeon).", "r²SCAN+rVV10 relaxation of a slab (216 atoms): 542 s on 60 vCPUs (AMD EPYC).", "r²SCAN+rVV10 relaxation of a slab, 4 runs (88 to 128 atoms): 79 to 3,449 s each on 16 vCPUs (AMD EPYC, Intel Xeon)."]}